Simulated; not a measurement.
{"formula": "Li4(O2)3", "space_group": "Cc", "property": "Bader charges", "method": {"name": "r²SCAN, with Bader's analysis of the density", "program": "our DFT code", "known_error": "In our tests on over 100 crystals, our DFT code's and VASP's mean charges of an element differed by 0.01 e in the median, and by about 0.3 e at most, in perchlorates, where our DFT code's match a calculation with all the electrons."}, "notes": ["Sites are numbered by element in the order of the structure's list, and are given only where an element's atoms differ by 0.05 e or more.", "A Bader charge is not an oxidation state: in a salt it's usually smaller, and in an alloy it also counts how the atoms share the space.", "Our own script averages the atoms' charges, and gives any maximum of the density on a bond between two like atoms of a non-metal or metalloid to those atoms.", "Electrons between the atoms, as in an electride, count as an atom's unless the density has a maximum there.", "The remaining notes are on the crystal's structure and ground state.", "r²SCAN can give a metal moments that are too large, or that the real one lacks, and can choose the wrong order."], "caution": "The crystal's structure or ground state is in some doubt; see the notes after the results.", "values": {"mean_charges_e": {"Li": 0.9, "O": -0.6}, "charges_of_unlike_sites_e": {"O1": -0.69, "O2": -0.68, "O3": -0.41, "O4": -0.68, "O5": -0.69, "O6": -0.45}, "mean_basin_volumes_Å3": {"Li": 3.0, "O": 13.4}}, "structure": {"cell": {"a": 8.339, "b": 10.531, "c": 5.375, "beta": 128.39}, "sites": [["Li", "4a", 0, 0.0279, 0], ["Li", "4a", 0.0409, 0.2617, 0.1737], ["Li", "4a", 0.0847, 0.4704, 0.6419], ["Li", "4a", 0.2998, 0.2453, 0.9212], ["O", "4a", 0.0451, 0.3203, 0.8355], ["O", "4a", 0.0468, 0.1847, 0.8305], ["O", "4a", 0.1916, 0.0753, 0.4739], ["O", "4a", 0.2925, 0.3232, 0.5781], ["O", "4a", 0.2926, 0.4576, 0.5721], ["O", "4a", 0.3916, 0.0773, 0.6802]], "relaxed_in": "r²SCAN", "starting_structure": "a guess, made by putting other elements into another crystal's structure, and relaxing or resizing it with learned potentials"}, "ground_state": {"method": "r²SCAN", "program": "our DFT code", "energy_above_hull_meV_per_atom": 90, "magnetic_order": "ferromagnetic"}, "notes_on_the_results": {"notes": ["The remaining notes are on the crystal's structure and ground state.", "The crystal's relaxation began in space group I-43d with 20 atoms in the primitive cell, and didn't keep that symmetry.", "The crystal's O₂ or O₃ groups have unpaired electrons, which r²SCAN spreads into a band. The superoxides of K, Rb and Cs are really insulators (Kováčik et al., 2012, arXiv:1206.1423), and this crystal may well be one too."]}, "run_times": {"this_property": ["Our DFT code, r²SCAN single point with Bader charges (40 atoms, 256 k-points, spin-polarised): 2.2 min on 16 vCPUs (AMD EPYC)."]}}